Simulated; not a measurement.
{"formula": "Ti2Nb4Ga3C3", "space_group": "C2/c", "property": "Bader charges", "method": {"name": "r²SCAN, with Bader's analysis of the density", "program": "our DFT code", "known_error": "In our tests on over 100 crystals, our DFT code's and VASP's mean charges of an element differed by 0.01 e in the median, and by about 0.3 e at most, in perchlorates, where our DFT code's match a calculation with all the electrons."}, "notes": ["A Bader charge is not an oxidation state: in a salt it's usually smaller, and in an alloy it also counts how the atoms share the space.", "Our own script averages the atoms' charges, and gives any maximum of the density on a bond between two like atoms of a non-metal or metalloid to those atoms.", "Electrons between the atoms, as in an electride, count as an atom's unless the density has a maximum there."], "structure": {"cell": {"a": 9.31, "b": 5.379, "c": 13.879, "beta": 102.91}, "sites": [["Ti", "8f", 0.0537, 0.0827, 0.9124], ["Nb", "8f", 0.1132, 0.4156, 0.09], ["Nb", "8f", 0.2206, 0.4172, 0.4099], ["Ga", "4e", 0, 0.5966, 0.25], ["Ga", "8f", 0.1602, 0.0769, 0.2501], ["C", "4c", 0.25, 0.25, 0], ["C", "8f", 0.0822, 0.2467, 0.5]], "relaxed_in": "r²SCAN", "starting_structure": "a calculated one from the Open Quantum Materials Database"}, "values": {"mean_charges_e": {"Ti": 1.49, "Nb": 1.29, "Ga": -0.78, "C": -1.93}, "mean_basin_volumes_Å3": {"Ti": 9.6, "Nb": 13.8, "Ga": 20.0, "C": 11.7}}, "ground_state": {"method": "r²SCAN", "program": "our DFT code", "energy_above_hull_meV_per_atom": 0, "magnetic_order": "none"}, "run_times": {"this_property": ["Our DFT code, r²SCAN single point with Bader charges (24 atoms, 300 k-points): 53 s on 16 vCPUs (Intel Xeon)."]}}